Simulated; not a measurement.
{"material": "Si₀.₉₃₇₅Sn₀.₀₆₂₅/Si₀.₇₅Ge₀.₂₅ on Si₀.₇₅Ge₀.₂₅(001)", "family": "junctions of silicon, germanium and tin", "design": {"substrate": "Si0.75Ge0.25", "face": "001", "first": "Si0.9375Sn0.0625", "second": "Si0.75Ge0.25"}, "junction": "Si₀.₉₃₇₅Sn₀.₀₆₂₅/Si₀.₇₅Ge₀.₂₅ on Si₀.₇₅Ge₀.₂₅(001)", "substrate": "Si0.75Ge0.25", "face": "001", "method": "VASP. Each layer is strained to the substrate's lattice and relaxed in r²SCAN+rVV10. Its band edges are HSE06's, plus the shift that spin–orbit coupling gives the valence edge in r²SCAN. A superlattice of the two, relaxed in r²SCAN, lines them up. An alloy's conduction edge is the centre of its lowest unfolded valley. Its valence edge comes from the centre of its cell's three top levels, split again by the standard three-band formula, with its parents' calculated splitting under this strain and the cell's own strength of spin–orbit coupling.", "check_against_measurements": {"summary": "Against 19 measured junctions on (001), the barrier for holes missed by 0.10 eV on average, which passed narrowly. Most were measured by only one laboratory each, 17 have pure silicon as one side, and only three differ in tin, by up to 10%. The four barriers for electrons all join silicon to alloys with at most 35% germanium, so those in germanium-rich or tin alloys are unchecked, as are junctions of germanium with its tin alloys, the (110) face and the gaps.", "properties": {"barrier for holes": {"bar": "met", "least_change_taken_as_resolved": "0.2 eV"}, "barrier for electrons": {"bar": "missed, with only four measured junctions against the six needed, though those were 0.05 eV off on average", "least_change_taken_as_resolved": "0.2 eV"}}}, "limits": "The atoms are at rest and the interfaces abrupt. Each layer is taken as coherent and uniform, whether or not it could be grown so. This method's gaps are mostly too small, by up to about 0.3 eV in cubic III–V compounds, 0.5 in cubic II–VI ones and 0.9 in ZnO, so it can close a narrow gap that is really open. Against the centre of the top levels in cells of 256 atoms, in r²SCAN without spin–orbit coupling, an alloy's valence edge was mostly within 0.04 eV, but up to 0.12 too low in alloys of very unlike anions, whose highest, partly localised level lay up to 0.18 above it. The small cell also mixes the valleys, so the conduction edge can lie 0.3 eV above the cell's lowest level, and is then uncertain by about 0.1.", "definition": "A barrier is the step in energy that a carrier meets in passing from the first layer into the second, as the mean of the superlattice's two interfaces. For electrons it is the second layer's conduction edge less the first's, and for holes the first layer's valence edge less the second's.", "barriers_eV": {"HSE06": {"electrons": 0.065, "holes": -0.016}, "HSE06 with spin–orbit coupling": {"electrons": 0.065, "holes": -0.012}}, "alignment_as_calculated": "of type II, with electrons in the first layer and holes in the second, whose edges lie 0.96 eV apart, though its smaller barrier is near enough to zero for the method's error to change the type", "first_layer": {"material": "Si0.9375Sn0.0625", "cell": "one special quasirandom structure of 32 atoms", "unstrained_a_by_Vegards_law_A": 5.5, "mean_strain_in_plane_percent": -0.25, "strain_along_growth_axis_percent": 0.14, "mean_tensile_stress_in_plane_GPa": -0.4, "mean_bond_lengths_A": {"Si–Si": 2.36, "Si–Sn": 2.522}, "band_gap_eV": {"HSE06": 1.01, "HSE06 with spin–orbit coupling": 0.967}, "HSE06_valleys_above_conduction_edge_eV": {"Δ": [0.0, 0.0, 0.0], "X": [0.14, 0.1, 0.09], "L": [0.94, 0.95, 0.95, 0.94], "Γ": [1.99]}, "splitting_of_top_two_valence_bands_from_its_parents_under_this_strain_eV": 0.021, "small_cells_own_highest_level_above_the_valence_edge_eV": 0.034, "structure_before_relaxing": {"cell_A": [[7.758, 0.0, 0.0], [0.0, 7.758, 0.0], [0.0, 0.0, 11.026]], "symbols": ["Si", "Si", "Si", "Si", "Si", "Si", "Si", "Si", "Si", "Si", "Si", "Si", "Si", "Si", "Si", "Si", "Si", "Si", "Si", "Si", "Si", "Sn", "Si", "Si", "Si", "Si", "Si", "Si", "Si", "Si", "Si", "Sn"], "positions_A": [[0.0, 0.0, 0.689], [1.94, 0.0, 2.067], [1.94, 1.94, 3.446], [0.0, 1.94, 4.824], [0.0, 0.0, 6.202], [1.94, 0.0, 7.581], [1.94, 1.94, 8.959], [0.0, 1.94, 10.337], [0.0, 3.879, 0.689], [1.94, 3.879, 2.067], [1.94, 5.819, 3.446], [0.0, 5.819, 4.824], [0.0, 3.879, 6.202], [1.94, 3.879, 7.581], [1.94, 5.819, 8.959], [0.0, 5.819, 10.337], [3.879, 0.0, 0.689], [5.819, 0.0, 2.067], [5.819, 1.94, 3.446], [3.879, 1.94, 4.824], [3.879, 0.0, 6.202], [5.819, 0.0, 7.581], [5.819, 1.94, 8.959], [3.879, 1.94, 10.337], [3.879, 3.879, 0.689], [5.819, 3.879, 2.067], [5.819, 5.819, 3.446], [3.879, 5.819, 4.824], [3.879, 3.879, 6.202], [5.819, 3.879, 7.581], [5.819, 5.819, 8.959], [3.879, 5.819, 10.337]]}, "structure_after_relaxing": {"cell_A": [[7.758, 0.0, 0.0], [0.0, 7.758, 0.0], [0.0, 0.0, 11.015]], "symbols": ["Si", "Si", "Si", "Si", "Si", "Si", "Si", "Si", "Si", "Si", "Si", "Si", "Si", "Si", "Si", "Si", "Si", "Si", "Si", "Si", "Si", "Sn", "Si", "Si", "Si", "Si", "Si", "Si", "Si", "Si", "Si", "Sn"], "positions_A": [[0.001, 0.003, 0.687], [1.922, 0.02, 2.091], [1.92, 1.959, 3.442], [0.017, 1.956, 4.79], [0.11, 0.015, 6.069], [1.916, 0.022, 7.536], [1.934, 1.945, 8.95], [0.018, 1.959, 10.356], [0.024, 3.877, 0.714], [1.923, 3.862, 2.095], [1.939, 5.801, 3.417], [0.017, 5.798, 4.789], [0.002, 3.855, 6.17], [1.92, 3.862, 7.544], [1.826, 5.821, 8.843], [0.029, 5.799, 10.35], [3.88, 0.116, 0.786], [5.838, 0.02, 2.092], [5.837, 1.94, 3.468], [3.859, 1.957, 4.793], [3.763, -0.001, 6.098], [5.833, 0.02, 7.55], [5.817, 2.053, 9.057], [3.857, 1.963, 10.364], [3.864, 3.77, 0.816], [5.84, 3.862, 2.096], [5.817, 5.82, 3.442], [3.86, 5.8, 4.792], [3.877, 3.878, 6.198], [5.839, 3.85, 7.55], [5.942, 5.695, 8.95], [3.859, 5.805, 10.35]]}}, "second_layer": {"material": "Si0.75Ge0.25", "cell": "one special quasirandom structure of 32 atoms", "unstrained_a_by_Vegards_law_A": 5.486, "mean_strain_in_plane_percent": 0.0, "strain_along_growth_axis_percent": -0.18, "mean_tensile_stress_in_plane_GPa": 0.2, "mean_bond_lengths_A": {"Ge–Ge": 2.429, "Si–Ge": 2.39, "Si–Si": 2.358}, "band_gap_eV": {"HSE06": 1.059, "HSE06 with spin–orbit coupling": 1.02}, "HSE06_valleys_above_conduction_edge_eV": {"Δ": [0.03, 0.04, 0.0], "X": [0.12, 0.16, 0.09], "L": [0.78, 0.79, 0.78, 0.79], "Γ": [2.09]}, "splitting_of_top_two_valence_bands_from_its_parents_under_this_strain_eV": 0.0, "small_cells_own_highest_level_above_the_valence_edge_eV": 0.005, "structure_before_relaxing": {"cell_A": [[7.758, 0.0, 0.0], [0.0, 7.758, 0.0], [0.0, 0.0, 10.972]], "symbols": ["Si", "Si", "Si", "Ge", "Ge", "Si", "Si", "Si", "Si", "Si", "Si", "Si", "Ge", "Si", "Ge", "Si", "Si", "Si", "Si", "Si", "Ge", "Si", "Si", "Si", "Si", "Ge", "Ge", "Si", "Si", "Ge", "Si", "Si"], "positions_A": [[0.0, 0.0, 0.686], [1.94, 0.0, 2.057], [1.94, 1.94, 3.429], [0.0, 1.94, 4.8], [0.0, 0.0, 6.172], [1.94, 0.0, 7.543], [1.94, 1.94, 8.915], [0.0, 1.94, 10.286], [0.0, 3.879, 0.686], [1.94, 3.879, 2.057], [1.94, 5.819, 3.429], [0.0, 5.819, 4.8], [0.0, 3.879, 6.172], [1.94, 3.879, 7.543], [1.94, 5.819, 8.915], [0.0, 5.819, 10.286], [3.879, 0.0, 0.686], [5.819, 0.0, 2.057], [5.819, 1.94, 3.429], [3.879, 1.94, 4.8], [3.879, 0.0, 6.172], [5.819, 0.0, 7.543], [5.819, 1.94, 8.915], [3.879, 1.94, 10.286], [3.879, 3.879, 0.686], [5.819, 3.879, 2.057], [5.819, 5.819, 3.429], [3.879, 5.819, 4.8], [3.879, 3.879, 6.172], [5.819, 3.879, 7.543], [5.819, 5.819, 8.915], [3.879, 5.819, 10.286]]}, "structure_after_relaxing": {"cell_A": [[7.758, 0.0, 0.0], [0.0, 7.758, 0.0], [0.0, 0.0, 10.953]], "symbols": ["Si", "Si", "Si", "Ge", "Ge", "Si", "Si", "Si", "Si", "Si", "Si", "Si", "Ge", "Si", "Ge", "Si", "Si", "Si", "Si", "Si", "Ge", "Si", "Si", "Si", "Si", "Ge", "Ge", "Si", "Si", "Ge", "Si", "Si"], "positions_A": [[0.004, 0.008, 0.691], [1.947, -0.003, 2.044], [1.967, 1.939, 3.381], [0.002, 1.931, 4.744], [0.004, -0.018, 6.189], [1.944, 0.024, 7.559], [1.944, 1.939, 8.907], [0.011, 1.937, 10.267], [0.024, 3.873, 0.664], [1.943, 3.882, 2.037], [1.944, 5.82, 3.403], [0.031, 5.826, 4.774], [0.025, 3.896, 6.16], [1.967, 3.855, 7.538], [1.947, 5.819, 8.914], [-0.016, 5.822, 10.293], [3.875, 0.003, 0.685], [5.811, 0.023, 2.03], [5.79, 1.919, 3.407], [3.874, 1.955, 4.767], [3.875, 0.006, 6.167], [5.814, -0.003, 7.576], [5.816, 1.92, 8.933], [3.87, 1.933, 10.272], [3.856, 3.877, 0.659], [5.816, 3.854, 2.023], [5.815, 5.84, 3.431], [3.848, 5.802, 4.793], [3.855, 3.872, 6.14], [5.789, 3.883, 7.554], [5.812, 5.839, 8.94], [3.896, 5.826, 10.298]]}}, "superlattice_before_relaxing": {"cell_A": [[7.758, 0.0, 0.0], [0.0, 7.758, 0.0], [0.0, 0.0, 32.952]], "symbols": ["Si", "Si", "Si", "Si", "Si", "Si", "Si", "Si", "Si", "Si", "Si", "Si", "Si", "Si", "Si", "Si", "Si", "Si", "Si", "Si", "Si", "Sn", "Si", "Si", "Si", "Si", "Si", "Si", "Si", "Si", "Si", "Sn", "Si", "Si", "Si", "Si", "Si", "Si", "Si", "Si", "Si", "Si", "Si", "Si", "Si", "Si", "Si", "Si", "Si", "Si", "Si", "Ge", "Ge", "Si", "Si", "Si", "Si", "Si", "Si", "Si", "Ge", "Si", "Ge", "Si", "Si", "Si", "Si", "Si", "Ge", "Si", "Si", "Si", "Si", "Ge", "Ge", "Si", "Si", "Ge", "Si", "Si", "Si", "Si", "Si", "Ge", "Si", "Si", "Si", "Si", "Si", "Si", "Si", "Si", "Si", "Ge", "Ge", "Si"], "positions_A": [[0.001, 0.003, 0.687], [1.922, 0.02, 2.091], [1.92, 1.959, 3.442], [0.017, 1.956, 4.79], [0.11, 0.015, 6.069], [1.916, 0.022, 7.536], [1.934, 1.945, 8.95], [0.018, 1.959, 10.356], [0.024, 3.877, 0.714], [1.923, 3.862, 2.095], [1.939, 5.801, 3.417], [0.017, 5.798, 4.789], [0.002, 3.855, 6.17], [1.92, 3.862, 7.544], [1.826, 5.821, 8.843], [0.029, 5.799, 10.35], [3.88, 0.116, 0.786], [5.838, 0.02, 2.092], [5.837, 1.94, 3.468], [3.859, 1.957, 4.793], [3.763, 7.757, 6.098], [5.833, 0.02, 7.55], [5.817, 2.053, 9.057], [3.857, 1.963, 10.364], [3.864, 3.77, 0.816], [5.84, 3.862, 2.096], [5.817, 5.82, 3.442], [3.86, 5.8, 4.792], [3.877, 3.878, 6.198], [5.839, 3.85, 7.55], [5.942, 5.695, 8.95], [3.859, 5.805, 10.35], [0.001, 0.003, 11.702], [1.922, 0.02, 13.107], [1.92, 1.959, 14.458], [0.017, 1.956, 15.805], [0.024, 3.877, 11.73], [1.923, 3.862, 13.11], [1.939, 5.801, 14.432], [0.017, 5.798, 15.804], [3.88, 0.116, 11.802], [5.838, 0.02, 13.108], [5.837, 1.94, 14.483], [3.859, 1.957, 15.809], [3.864, 3.77, 11.831], [5.84, 3.862, 13.111], [5.817, 5.82, 14.458], [3.86, 5.8, 15.808], [0.004, 0.008, 17.214], [1.947, 7.756, 18.567], [1.967, 1.939, 19.904], [0.002, 1.931, 21.267], [0.004, 7.74, 22.712], [1.944, 0.024, 24.082], [1.944, 1.939, 25.43], [0.011, 1.937, 26.79], [0.024, 3.873, 17.187], [1.943, 3.882, 18.56], [1.944, 5.82, 19.926], [0.031, 5.826, 21.297], [0.025, 3.896, 22.683], [1.967, 3.855, 24.061], [1.947, 5.819, 25.437], [7.742, 5.822, 26.816], [3.875, 0.003, 17.208], [5.811, 0.023, 18.553], [5.79, 1.919, 19.93], [3.874, 1.955, 21.29], [3.875, 0.006, 22.691], [5.814, 7.755, 24.099], [5.816, 1.92, 25.456], [3.87, 1.933, 26.795], [3.856, 3.877, 17.182], [5.816, 3.854, 18.546], [5.815, 5.84, 19.954], [3.848, 5.802, 21.316], [3.855, 3.872, 22.663], [5.789, 3.883, 24.077], [5.812, 5.839, 25.463], [3.896, 5.826, 26.821], [0.004, 0.008, 28.166], [1.947, 7.756, 29.519], [1.967, 1.939, 30.857], [0.002, 1.931, 32.22], [0.024, 3.873, 28.14], [1.943, 3.882, 29.513], [1.944, 5.82, 30.879], [0.031, 5.826, 32.25], [3.875, 0.003, 28.161], [5.811, 0.023, 29.506], [5.79, 1.919, 30.882], [3.874, 1.955, 32.242], [3.856, 3.877, 28.135], [5.816, 3.854, 29.498], [5.815, 5.84, 30.906], [3.848, 5.802, 32.269]]}, "superlattice_after_relaxing": {"cell_A": [[7.758, 0.0, 0.0], [0.0, 7.758, 0.0], [0.0, 0.0, 32.952]], "symbols": ["Si", "Si", "Si", "Si", "Si", "Si", "Si", "Si", "Si", "Si", "Si", "Si", "Si", "Si", "Si", "Si", "Si", "Si", "Si", "Si", "Si", "Sn", "Si", "Si", "Si", "Si", "Si", "Si", "Si", "Si", "Si", "Sn", "Si", "Si", "Si", "Si", "Si", "Si", "Si", "Si", "Si", "Si", "Si", "Si", "Si", "Si", "Si", "Si", "Si", "Si", "Si", "Ge", "Ge", "Si", "Si", "Si", "Si", "Si", "Si", "Si", "Ge", "Si", "Ge", "Si", "Si", "Si", "Si", "Si", "Ge", "Si", "Si", "Si", "Si", "Ge", "Ge", "Si", "Si", "Ge", "Si", "Si", "Si", "Si", "Si", "Ge", "Si", "Si", "Si", "Si", "Si", "Si", "Si", "Si", "Si", "Ge", "Ge", "Si"], "positions_A": [[0.009, -0.025, 0.741], [1.949, -0.007, 2.087], [1.953, 1.972, 3.383], [0.018, 1.962, 4.718], [0.11, 0.028, 6.032], [1.909, 0.028, 7.519], [1.933, 1.946, 8.942], [0.021, 1.964, 10.352], [-0.009, 3.901, 0.711], [1.95, 3.883, 2.017], [1.947, 5.782, 3.408], [0.019, 5.791, 4.775], [0.001, 3.842, 6.143], [1.915, 3.856, 7.529], [1.823, 5.821, 8.826], [0.033, 5.794, 10.343], [3.869, -0.005, 0.707], [5.808, -0.011, 2.071], [5.804, 1.94, 3.415], [3.858, 1.961, 4.779], [3.76, 7.76, 6.087], [5.837, 0.025, 7.537], [5.817, 2.058, 9.056], [3.853, 1.971, 10.364], [3.887, 3.881, 0.675], [5.807, 3.888, 2.065], [5.809, 5.816, 3.447], [3.856, 5.793, 4.795], [3.877, 3.873, 6.194], [5.843, 3.844, 7.538], [5.945, 5.691, 8.94], [3.856, 5.8, 10.347], [0.001, 0.004, 11.687], [1.917, 0.024, 13.09], [1.908, 1.92, 14.494], [0.006, 1.929, 15.87], [0.036, 3.876, 11.739], [1.915, 3.859, 13.164], [1.935, 5.841, 14.452], [0.001, 5.833, 15.818], [3.883, 0.12, 11.795], [5.846, 0.026, 13.1], [5.854, 1.939, 14.49], [3.876, 1.931, 15.806], [3.851, 3.769, 11.852], [5.847, 3.858, 13.109], [5.825, 5.823, 14.441], [3.88, 5.83, 15.795], [-0.001, -0.009, 17.214], [1.957, 7.75, 18.547], [1.972, 1.939, 19.884], [0.002, 1.932, 21.251], [0.003, 7.743, 22.712], [1.944, 0.027, 24.092], [1.944, 1.941, 25.447], [0.012, 1.939, 26.81], [0.031, 3.891, 17.172], [1.951, 3.89, 18.543], [1.952, 5.821, 19.92], [0.033, 5.827, 21.291], [0.026, 3.895, 22.682], [1.968, 3.852, 24.069], [1.948, 5.818, 25.45], [7.743, 5.82, 26.837], [3.882, -0.004, 17.17], [5.803, 0.012, 18.542], [5.785, 1.923, 19.904], [3.876, 1.957, 21.281], [3.877, 0.01, 22.694], [5.815, 7.757, 24.111], [5.816, 1.92, 25.476], [3.868, 1.933, 26.82], [3.85, 3.886, 17.139], [5.81, 3.868, 18.517], [5.808, 5.838, 19.953], [3.847, 5.801, 21.323], [3.855, 3.869, 22.667], [5.789, 3.882, 24.088], [5.811, 5.839, 25.482], [3.895, 5.826, 26.847], [0.008, 0.009, 28.184], [1.939, 7.756, 29.556], [1.96, 1.939, 30.904], [0.001, 1.93, 32.295], [0.024, 3.871, 28.17], [1.942, 3.881, 29.551], [1.936, 5.819, 30.92], [0.024, 5.826, 32.31], [3.871, 0.005, 28.192], [5.819, 0.028, 29.525], [5.796, 1.907, 30.924], [3.876, 1.928, 32.286], [3.855, 3.875, 28.168], [5.817, 3.85, 29.539], [5.822, 5.853, 30.932], [3.855, 5.827, 32.295]]}, "run_times": ["r²SCAN+rVV10 relaxation of a strained layer in VASP, 2 runs (32 atoms): 1,002 to 1,095 s each on 16 vCPUs (AMD EPYC, Intel Xeon).", "r²SCAN and HSE06 levels of a strained layer in VASP, 2 runs (32 atoms): 395 to 1,542 s each on 16 vCPUs (AMD EPYC).", "r²SCAN levels of a strained layer, without and with spin–orbit coupling, in VASP, 2 runs (32 atoms): 299 to 342 s each on 16 vCPUs (AMD EPYC, Intel Xeon).", "r²SCAN relaxation of the superlattice in VASP (96 atoms): 988 s on 60 vCPUs (Intel Xeon)."]}